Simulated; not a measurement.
{"series": "Ions by the loss of Cl from ScCl2X, in the gas", "what_changes": "the ligand X", "about": "These values are gathered from the members' own records, and the series may have further members that aren't given here. A pair of members is compared in the methods that have both. The methods disagree on it if two put it in opposite orders, each by more than any stated margin, and it's otherwise too close to tell if one is within that margin. Signs are counted likewise. A percentage is null where the mean size is within the margin. Agreement between methods doesn't show that they're right.", "quantities": [{"quantity": "the threshold at 0 K of dissociative attachment, with the electron on what is lost, in eV", "methods_and_checks": ["A threshold is the least energy that an electron has to bring for the parts at rest, with no barrier or resonance calculated, and a negative one means that the step gives out energy. Single points in PySCF, in a triple-zeta basis with diffuse functions (quadruple zeta for CCSD(T)), on ωB97X-D3(BJ) structures, with a shared spin–orbit shift and, unless the value is vertical, zero-point energy. A member may never have been made. Each ion has the lowest form that any start reached. Other isomers weren't searched for, and may lie lower. Thresholds of attachment aren't checked against measurements."], "members": [{"member": "e⁻ + ScHCl2 → ScHCl + Cl⁻ (X = H)", "ωB97M-V": 1.58, "PBE0-D3(BJ)": 1.64, "r²SCAN-D4": 1.7, "B2GP-PLYP-D3(BJ)": 1.75, "CCSD(T)": 1.82}, {"member": "e⁻ + ScEtCl2 → ScEtCl + Cl⁻ (X = Et)", "note": "ScEtCl2 has 1 further Sc–C contact at a bonding distance (2.51 Å) and 1 further Sc–H contact at a bonding distance (2.12 Å). ScEtCl has 1 further Sc–C contact at a bonding distance (2.42 Å).", "ωB97M-V": 1.8, "PBE0-D3(BJ)": 1.82, "r²SCAN-D4": 1.85, "B2GP-PLYP-D3(BJ)": 1.95, "CCSD(T)": 1.99}, {"member": "e⁻ + Sc(iPr)Cl2 → Sc(iPr)Cl + Cl⁻ (X = iPr, isopropyl)", "note": "Sc(iPr)Cl2 has 1 further Sc–C contact at a bonding distance (2.47 Å) and 1 further Sc–H contact at a bonding distance (2.19 Å). Sc(iPr)Cl has 2 further Sc–H contacts at a bonding distance (2.29, 2.30 Å).", "ωB97M-V": 1.77, "PBE0-D3(BJ)": 1.78, "r²SCAN-D4": 1.83, "B2GP-PLYP-D3(BJ)": 1.89, "CCSD(T)": 1.91}, {"member": "e⁻ + Sc(tBu)Cl2 → Sc(tBu)Cl + Cl⁻ (X = tBu, tert-butyl)", "note": "Sc(tBu)Cl2 has 1 further Sc–C contact at a bonding distance (2.39 Å). Sc(tBu)Cl has 2 further Sc–H contacts at a bonding distance (2.31 Å).", "ωB97M-V": 1.78, "PBE0-D3(BJ)": 1.78, "r²SCAN-D4": 1.82, "B2GP-PLYP-D3(BJ)": 1.9, "CCSD(T)": 1.92}, {"member": "e⁻ + Sc(vinyl)Cl2 → Sc(vinyl)Cl + Cl⁻ (X = vinyl, vinyl)", "note": "Sc(vinyl)Cl2 has 1 further Sc–C contact at a bonding distance (2.43 Å) and 1 further Sc–H contact at a bonding distance (2.16 Å). Sc(vinyl)Cl has 1 further Sc–C contact at a bonding distance (2.47 Å) and 1 further Sc–H contact at a bonding distance (2.19 Å).", "ωB97M-V": 1.64, "PBE0-D3(BJ)": 1.69, "r²SCAN-D4": 1.77, "B2GP-PLYP-D3(BJ)": 1.79, "CCSD(T)": 1.85}, {"member": "e⁻ + ScPhCl2 → ScPhCl + Cl⁻ (X = Ph)", "note": "ScPhCl2 has 1 further Sc–C contact at a bonding distance (2.47 Å) and 1 further Sc–H contact at a bonding distance (2.22 Å). ScPhCl has 1 further Sc–C contact at a bonding distance (2.53 Å) and 1 further Sc–H contact at a bonding distance (2.28 Å).", "ωB97M-V": 1.65, "PBE0-D3(BJ)": 1.7, "r²SCAN-D4": 1.76, "B2GP-PLYP-D3(BJ)": 1.8, "CCSD(T)": 1.85}, {"member": "e⁻ + Sc(SiH3)Cl2 → Sc(SiH3)Cl + Cl⁻ (X = SiH3, silyl)", "note": "ωB97M-V is 0.37 eV from CCSD(T) for this value, so the main value is unsure.", "ωB97M-V": 1.53, "PBE0-D3(BJ)": 1.68, "r²SCAN-D4": 1.79, "B2GP-PLYP-D3(BJ)": 1.81, "CCSD(T)": 1.9}, {"member": "e⁻ + Sc(SiMe3)Cl2 → Sc(SiMe3)Cl + Cl⁻ (X = SiMe3, trimethylsilyl)", "ωB97M-V": 1.59, "PBE0-D3(BJ)": 1.67, "r²SCAN-D4": 1.71, "B2GP-PLYP-D3(BJ)": 1.81, "CCSD(T)": 1.84}, {"member": "e⁻ + ScFCl2 → ScFCl + Cl⁻ (X = F)", "ωB97M-V": 1.59, "PBE0-D3(BJ)": 1.64, "r²SCAN-D4": 1.69, "B2GP-PLYP-D3(BJ)": 1.73, "CCSD(T)": 1.81}, {"member": "e⁻ + ScCl3 → ScCl2 + Cl⁻ (X = Cl)", "note": "ωB97M-V is 0.43 eV from CCSD(T) for this value, so the main value is unsure.", "ωB97M-V": 1.51, "PBE0-D3(BJ)": 1.68, "r²SCAN-D4": 1.71, "B2GP-PLYP-D3(BJ)": 1.8, "CCSD(T)": 1.93}, {"member": "e⁻ + ScCl2Br → ScClBr + Cl⁻ (X = Br)", "note": "ωB97M-V is 0.42 eV from CCSD(T) for this value, so the main value is unsure.", "ωB97M-V": 1.46, "PBE0-D3(BJ)": 1.64, "r²SCAN-D4": 1.68, "B2GP-PLYP-D3(BJ)": 1.76, "CCSD(T)": 1.88}, {"member": "e⁻ + ScCl2I → ScClI + Cl⁻ (X = I)", "note": "ωB97M-V is 0.43 eV from CCSD(T) for this value, so the main value is unsure.", "ωB97M-V": 1.39, "PBE0-D3(BJ)": 1.58, "r²SCAN-D4": 1.63, "B2GP-PLYP-D3(BJ)": 1.71, "CCSD(T)": 1.83}, {"member": "e⁻ + ScCl2(NCO) → ScCl(NCO) + Cl⁻ (X = NCO, isocyanato)", "note": "ωB97M-V is 0.39 eV from CCSD(T) for this value, so the main value is unsure.", "ωB97M-V": 1.61, "PBE0-D3(BJ)": 1.7, "r²SCAN-D4": 1.78, "B2GP-PLYP-D3(BJ)": 1.89, "CCSD(T)": 2.0}, {"member": "e⁻ + ScCl2(NHMe) → ScCl(NHMe) + Cl⁻ (X = NHMe, methylamido)", "ωB97M-V": 1.8, "PBE0-D3(BJ)": 1.81, "r²SCAN-D4": 1.88, "B2GP-PLYP-D3(BJ)": 1.9, "CCSD(T)": 1.91}, {"member": "e⁻ + ScCl2(NHtBu) → ScCl(NHtBu) + Cl⁻ (X = NHtBu, tert-butylamido)", "note": "ScCl(NHtBu) has 1 further Sc–C contact at a bonding distance (2.54 Å).", "ωB97M-V": 1.75, "PBE0-D3(BJ)": 1.77, "r²SCAN-D4": 1.79, "B2GP-PLYP-D3(BJ)": 1.92, "CCSD(T)": 1.91}, {"member": "e⁻ + ScCl2(NMe2) → ScCl(NMe2) + Cl⁻ (X = NMe2, dimethylamido)", "ωB97M-V": 1.8, "PBE0-D3(BJ)": 1.8, "r²SCAN-D4": 1.85, "B2GP-PLYP-D3(BJ)": 1.9, "CCSD(T)": 1.91}, {"member": "e⁻ + ScCl2(NEtMe) → ScCl(NEtMe) + Cl⁻ (X = NEtMe, ethylmethylamido)", "note": "ScCl(NEtMe) has 1 further Sc–C contact at a bonding distance (2.55 Å).", "ωB97M-V": 1.73, "PBE0-D3(BJ)": 1.74, "r²SCAN-D4": 1.75, "B2GP-PLYP-D3(BJ)": 1.9, "CCSD(T)": 1.9}, {"member": "e⁻ + ScCl2(NEt2) → ScCl(NEt2) + Cl⁻ (X = NEt2, diethylamido)", "note": "ScCl2(NEt2) has 1 further Sc–C contact at a bonding distance (2.62 Å). ScCl(NEt2) has 1 further Sc–C contact at a bonding distance (2.55 Å).", "ωB97M-V": 1.72, "PBE0-D3(BJ)": 1.73, "r²SCAN-D4": 1.73, "B2GP-PLYP-D3(BJ)": 1.91, "CCSD(T)": 1.93}, {"member": "e⁻ + ScCl2(NiPr2) → ScCl(NiPr2) + Cl⁻ (X = NiPr2, diisopropylamido)", "note": "ScCl2(NiPr2) has 2 further Sc–C contacts at a bonding distance (2.78, 2.79 Å). ScCl(NiPr2) has 1 further Sc–C contact at a bonding distance (2.53 Å).", "ωB97M-V": 1.78, "PBE0-D3(BJ)": 1.8, "r²SCAN-D4": 1.8, "B2GP-PLYP-D3(BJ)": 1.97}, {"member": "e⁻ + ScCl2(OMe) → ScCl(OMe) + Cl⁻ (X = OMe, methoxo)", "ωB97M-V": 1.64, "PBE0-D3(BJ)": 1.67, "r²SCAN-D4": 1.72, "B2GP-PLYP-D3(BJ)": 1.75, "CCSD(T)": 1.79}, {"member": "e⁻ + ScCl2(OEt) → ScCl(OEt) + Cl⁻ (X = OEt, ethoxo)", "ωB97M-V": 1.65, "PBE0-D3(BJ)": 1.67, "r²SCAN-D4": 1.72, "B2GP-PLYP-D3(BJ)": 1.76, "CCSD(T)": 1.79}, {"member": "e⁻ + ScCl2(OiPr) → ScCl(OiPr) + Cl⁻ (X = OiPr, isopropoxo)", "ωB97M-V": 1.65, "PBE0-D3(BJ)": 1.68, "r²SCAN-D4": 1.73, "B2GP-PLYP-D3(BJ)": 1.77, "CCSD(T)": 1.79}, {"member": "e⁻ + ScCl2(OtBu) → ScCl(OtBu) + Cl⁻ (X = OtBu, tert-butoxo)", "ωB97M-V": 1.66, "PBE0-D3(BJ)": 1.69, "r²SCAN-D4": 1.73, "B2GP-PLYP-D3(BJ)": 1.77, "CCSD(T)": 1.79}, {"member": "e⁻ + ScCl2(OSiMe3) → ScCl(OSiMe3) + Cl⁻ (X = OSiMe3, trimethylsiloxo)", "ωB97M-V": 1.66, "PBE0-D3(BJ)": 1.69, "r²SCAN-D4": 1.73, "B2GP-PLYP-D3(BJ)": 1.77, "CCSD(T)": 1.81}, {"member": "e⁻ + ScCl2(SH) → ScCl(SH) + Cl⁻ (X = SH, sulfanyl)", "ωB97M-V": 1.53, "PBE0-D3(BJ)": 1.63, "r²SCAN-D4": 1.71, "B2GP-PLYP-D3(BJ)": 1.75, "CCSD(T)": 1.8}, {"member": "e⁻ + ScCl2(SMe) → ScCl(SMe) + Cl⁻ (X = SMe, methanethiolato)", "note": "ScCl(SMe) has 1 further Sc–H contact at a bonding distance (2.22 Å). ωB97M-V is 0.41 eV from CCSD(T) for this value, so the main value is unsure. In B2GP-PLYP-D3(BJ), ScCl(SMe) slid away from the electronic state that it started in.", "ωB97M-V": 1.65, "PBE0-D3(BJ)": 1.77, "r²SCAN-D4": 1.83, "B2GP-PLYP-D3(BJ)": 1.99, "CCSD(T)": 2.06}], "agreement": {"margin": 0.05, "all methods": {"on_each_member's_sign": {"agree": 26, "disagree": 0}, "on_each_pair's_order": {"agree": 100, "disagree": 42, "too_close_to_tell": 183}}, "PBE0-D3(BJ) against ωB97M-V": {"on_each_member's_sign": {"agree": 26, "disagree": 0}, "on_each_pair's_order": {"agree": 169, "disagree": 0, "too_close_to_tell": 156}, "mean_difference": 0.0588, "mean_absolute_difference_as_percent_of_the_mean_size": 3.6, "mean_absolute_difference_in_changes_between_members_as_percent_of_their_mean_size": 50.0}, "r²SCAN-D4 against ωB97M-V": {"on_each_member's_sign": {"agree": 26, "disagree": 0}, "on_each_pair's_order": {"agree": 143, "disagree": 10, "too_close_to_tell": 172}, "mean_difference": 0.107, "mean_absolute_difference_as_percent_of_the_mean_size": 6.5, "mean_absolute_difference_in_changes_between_members_as_percent_of_their_mean_size": 64.3}, "B2GP-PLYP-D3(BJ) against ωB97M-V": {"on_each_member's_sign": {"agree": 26, "disagree": 0}, "on_each_pair's_order": {"agree": 161, "disagree": 10, "too_close_to_tell": 154}, "mean_difference": 0.182, "mean_absolute_difference_as_percent_of_the_mean_size": 11.0, "mean_absolute_difference_in_changes_between_members_as_percent_of_their_mean_size": 67.2}, "CCSD(T) against ωB97M-V": {"on_each_member's_sign": {"agree": 25, "disagree": 0}, "on_each_pair's_order": {"agree": 114, "disagree": 40, "too_close_to_tell": 146}, "mean_difference": 0.231, "mean_absolute_difference_as_percent_of_the_mean_size": 14.0, "mean_absolute_difference_in_changes_between_members_as_percent_of_their_mean_size": 97.5}}}, {"quantity": "the threshold at 0 K of dissociative ionisation, in eV", "methods_and_checks": ["A threshold is the least energy that an electron has to bring for the parts at rest, with no barrier or resonance calculated, and a negative one means that the step gives out energy. Single points in PySCF, in a triple-zeta basis with diffuse functions (quadruple zeta for CCSD(T)), on ωB97X-D3(BJ) structures, with a shared spin–orbit shift and, unless the value is vertical, zero-point energy. A member may never have been made. Each ion has the lowest form that any start reached. Other isomers weren't searched for, and may lie lower. The check that follows covers only the members that are marked as within it. On 16 measured thresholds of dissociative ionisation (of halomethanes, three hydrides and three carbonyls), ωB97M-V is off by a mean of 0.25 eV (2.1%), which passes the limit of 3% that was set beforehand, as do its trends."], "members": [{"member": "e⁻ + ScHCl2 → ScHCl⁺ + Cl + 2 e⁻ (X = H)", "ωB97M-V": 12.11, "PBE0-D3(BJ)": 12.09, "r²SCAN-D4": 12.12, "B2GP-PLYP-D3(BJ)": 12.2, "CCSD(T)": 12.26}, {"member": "e⁻ + ScEtCl2 → ScEtCl⁺ + Cl + 2 e⁻ (X = Et)", "note": "ScEtCl2 has 1 further Sc–C contact at a bonding distance (2.51 Å) and 1 further Sc–H contact at a bonding distance (2.12 Å).", "ωB97M-V": 11.51, "PBE0-D3(BJ)": 11.45, "r²SCAN-D4": 11.48, "B2GP-PLYP-D3(BJ)": 11.58, "CCSD(T)": 11.63}, {"member": "e⁻ + Sc(iPr)Cl2 → Sc(iPr)Cl⁺ + Cl + 2 e⁻ (X = iPr, isopropyl)", "note": "Sc(iPr)Cl2 has 1 further Sc–C contact at a bonding distance (2.47 Å) and 1 further Sc–H contact at a bonding distance (2.19 Å).", "ωB97M-V": 11.15, "PBE0-D3(BJ)": 11.09, "r²SCAN-D4": 11.13, "B2GP-PLYP-D3(BJ)": 11.2, "CCSD(T)": 11.26}, {"member": "e⁻ + Sc(tBu)Cl2 → Sc(tBu)Cl⁺ + Cl + 2 e⁻ (X = tBu, tert-butyl)", "note": "Sc(tBu)Cl2 has 1 further Sc–C contact at a bonding distance (2.39 Å).", "ωB97M-V": 11.11, "PBE0-D3(BJ)": 11.03, "r²SCAN-D4": 11.08, "B2GP-PLYP-D3(BJ)": 11.15, "CCSD(T)": 11.2}, {"member": "e⁻ + Sc(vinyl)Cl2 → Sc(vinyl)Cl⁺ + Cl + 2 e⁻ (X = vinyl, vinyl)", "note": "Sc(vinyl)Cl2 has 1 further Sc–C contact at a bonding distance (2.43 Å) and 1 further Sc–H contact at a bonding distance (2.16 Å).", "ωB97M-V": 11.58, "PBE0-D3(BJ)": 11.52, "r²SCAN-D4": 11.55, "B2GP-PLYP-D3(BJ)": 11.64, "CCSD(T)": 11.71}, {"member": "e⁻ + ScPhCl2 → ScPhCl⁺ + Cl + 2 e⁻ (X = Ph)", "note": "ScPhCl2 has 1 further Sc–C contact at a bonding distance (2.47 Å) and 1 further Sc–H contact at a bonding distance (2.22 Å).", "ωB97M-V": 11.38, "PBE0-D3(BJ)": 11.29, "r²SCAN-D4": 11.32, "B2GP-PLYP-D3(BJ)": 11.41, "CCSD(T)": 11.48}, {"member": "e⁻ + Sc(SiH3)Cl2 → Sc(SiH3)Cl⁺ (rearranged) + Cl + 2 e⁻ (X = SiH3, silyl)", "note": "Sc(SiH3)Cl⁺ has 1 new Sc–H contact at a bonding distance (2.02 Å). So this value isn't comparable with an intact ion's.", "ωB97M-V": 11.8, "PBE0-D3(BJ)": 11.76, "r²SCAN-D4": 11.74, "B2GP-PLYP-D3(BJ)": 11.86, "CCSD(T)": 11.93}, {"member": "e⁻ + Sc(SiMe3)Cl2 → Sc(SiMe3)Cl⁺ (rearranged) + Cl + 2 e⁻ (X = SiMe3, trimethylsilyl)", "note": "Sc(SiMe3)Cl⁺ has 1 new Sc–C contact at a bonding distance (2.26 Å). So this value isn't comparable with an intact ion's.", "ωB97M-V": 11.08, "PBE0-D3(BJ)": 11.01, "r²SCAN-D4": 10.98, "B2GP-PLYP-D3(BJ)": 11.12, "CCSD(T)": 11.16}, {"member": "e⁻ + ScFCl2 → ScFCl⁺ + Cl + 2 e⁻ (X = F)", "ωB97M-V": 12.26, "PBE0-D3(BJ)": 12.22, "r²SCAN-D4": 12.22, "B2GP-PLYP-D3(BJ)": 12.33, "CCSD(T)": 12.39}, {"member": "e⁻ + ScCl3 → ScCl2⁺ + Cl + 2 e⁻ (X = Cl)", "ωB97M-V": 12.27, "PBE0-D3(BJ)": 12.21, "r²SCAN-D4": 12.22, "B2GP-PLYP-D3(BJ)": 12.32, "CCSD(T)": 12.38}, {"member": "e⁻ + ScCl2Br → ScClBr⁺ + Cl + 2 e⁻ (X = Br)", "ωB97M-V": 12.23, "PBE0-D3(BJ)": 12.16, "r²SCAN-D4": 12.17, "B2GP-PLYP-D3(BJ)": 12.26, "CCSD(T)": 12.33}, {"member": "e⁻ + ScCl2I → ScClI⁺ + Cl + 2 e⁻ (X = I)", "ωB97M-V": 12.17, "PBE0-D3(BJ)": 12.09, "r²SCAN-D4": 12.09, "B2GP-PLYP-D3(BJ)": 12.17, "CCSD(T)": 12.24}, {"member": "e⁻ + ScCl2(NCO) → ScCl(NCO)⁺ + Cl + 2 e⁻ (X = NCO, isocyanato)", "ωB97M-V": 12.1, "PBE0-D3(BJ)": 12.04, "r²SCAN-D4": 12.03, "B2GP-PLYP-D3(BJ)": 12.15, "CCSD(T)": 12.2}, {"member": "e⁻ + ScCl2(NHMe) → ScCl(NHMe)⁺ + Cl + 2 e⁻ (X = NHMe, methylamido)", "ωB97M-V": 11.54, "PBE0-D3(BJ)": 11.48, "r²SCAN-D4": 11.48, "B2GP-PLYP-D3(BJ)": 11.59, "CCSD(T)": 11.65}, {"member": "e⁻ + ScCl2(NHtBu) → ScCl(NHtBu)⁺ + Cl + 2 e⁻ (X = NHtBu, tert-butylamido)", "ωB97M-V": 11.12, "PBE0-D3(BJ)": 11.03, "r²SCAN-D4": 11.07, "B2GP-PLYP-D3(BJ)": 11.11, "CCSD(T)": 11.15}, {"member": "e⁻ + ScCl2(NMe2) → ScCl(NMe2)⁺ + Cl + 2 e⁻ (X = NMe2, dimethylamido)", "ωB97M-V": 11.4, "PBE0-D3(BJ)": 11.32, "r²SCAN-D4": 11.32, "B2GP-PLYP-D3(BJ)": 11.42, "CCSD(T)": 11.48}, {"member": "e⁻ + ScCl2(NEtMe) → ScCl(NEtMe)⁺ + Cl + 2 e⁻ (X = NEtMe, ethylmethylamido)", "ωB97M-V": 11.08, "PBE0-D3(BJ)": 11.0, "r²SCAN-D4": 11.02, "B2GP-PLYP-D3(BJ)": 11.07, "CCSD(T)": 11.12}, {"member": "e⁻ + ScCl2(NEt2) → ScCl(NEt2)⁺ + Cl + 2 e⁻ (X = NEt2, diethylamido)", "note": "ScCl2(NEt2) has 1 further Sc–C contact at a bonding distance (2.62 Å).", "ωB97M-V": 11.04, "PBE0-D3(BJ)": 10.96, "r²SCAN-D4": 10.98, "B2GP-PLYP-D3(BJ)": 11.05, "CCSD(T)": 11.12}, {"member": "e⁻ + ScCl2(NiPr2) → ScCl(NiPr2)⁺ (rearranged) + Cl + 2 e⁻ (X = NiPr2, diisopropylamido)", "note": "ScCl2(NiPr2) has 2 further Sc–C contacts at a bonding distance (2.78, 2.79 Å). ScCl(NiPr2)⁺ has 1 new Sc–C contact at a bonding distance (2.67 Å). So this value isn't comparable with an intact ion's.", "ωB97M-V": 10.99, "PBE0-D3(BJ)": 10.89, "r²SCAN-D4": 10.92, "B2GP-PLYP-D3(BJ)": 11.0}, {"member": "e⁻ + ScCl2(OMe) → ScCl(OMe)⁺ + Cl + 2 e⁻ (X = OMe, methoxo)", "ωB97M-V": 11.59, "PBE0-D3(BJ)": 11.53, "r²SCAN-D4": 11.52, "B2GP-PLYP-D3(BJ)": 11.62, "CCSD(T)": 11.68}, {"member": "e⁻ + ScCl2(OEt) → ScCl(OEt)⁺ + Cl + 2 e⁻ (X = OEt, ethoxo)", "ωB97M-V": 11.52, "PBE0-D3(BJ)": 11.45, "r²SCAN-D4": 11.44, "B2GP-PLYP-D3(BJ)": 11.55, "CCSD(T)": 11.61}, {"member": "e⁻ + ScCl2(OiPr) → ScCl(OiPr)⁺ + Cl + 2 e⁻ (X = OiPr, isopropoxo)", "ωB97M-V": 11.48, "PBE0-D3(BJ)": 11.4, "r²SCAN-D4": 11.4, "B2GP-PLYP-D3(BJ)": 11.5, "CCSD(T)": 11.56}, {"member": "e⁻ + ScCl2(OtBu) → ScCl(OtBu)⁺ + Cl + 2 e⁻ (X = OtBu, tert-butoxo)", "ωB97M-V": 11.44, "PBE0-D3(BJ)": 11.36, "r²SCAN-D4": 11.35, "B2GP-PLYP-D3(BJ)": 11.46, "CCSD(T)": 11.52}, {"member": "e⁻ + ScCl2(OSiMe3) → ScCl(OSiMe3)⁺ (rearranged) + Cl + 2 e⁻ (X = OSiMe3, trimethylsiloxo)", "note": "ScCl(OSiMe3)⁺ has 1 new Sc–Si contact at a bonding distance (2.70 Å) and 1 new Sc–C contact at a bonding distance (2.34 Å). So this value isn't comparable with an intact ion's.", "ωB97M-V": 11.33, "PBE0-D3(BJ)": 11.22, "r²SCAN-D4": 11.23, "B2GP-PLYP-D3(BJ)": 11.34, "CCSD(T)": 11.37}, {"member": "e⁻ + ScCl2(SH) → ScCl(SH)⁺ + Cl + 2 e⁻ (X = SH, sulfanyl)", "ωB97M-V": 12.07, "PBE0-D3(BJ)": 12.0, "r²SCAN-D4": 12.0, "B2GP-PLYP-D3(BJ)": 12.11, "CCSD(T)": 12.17}, {"member": "e⁻ + ScCl2(SMe) → ScCl(SMe)⁺ + Cl + 2 e⁻ (X = SMe, methanethiolato)", "ωB97M-V": 11.75, "PBE0-D3(BJ)": 11.69, "r²SCAN-D4": 11.69, "B2GP-PLYP-D3(BJ)": 11.78, "CCSD(T)": 11.84}], "agreement": {"margin": 0.05, "all methods": {"on_each_member's_sign": {"agree": 26, "disagree": 0}, "on_each_pair's_order": {"agree": 289, "disagree": 0, "too_close_to_tell": 36}}, "PBE0-D3(BJ) against ωB97M-V": {"on_each_member's_sign": {"agree": 26, "disagree": 0}, "on_each_pair's_order": {"agree": 293, "disagree": 0, "too_close_to_tell": 32}, "mean_difference": -0.0696, "mean_absolute_difference_as_percent_of_the_mean_size": 0.6, "mean_absolute_difference_in_changes_between_members_as_percent_of_their_mean_size": 4.3}, "r²SCAN-D4 against ωB97M-V": {"on_each_member's_sign": {"agree": 26, "disagree": 0}, "on_each_pair's_order": {"agree": 291, "disagree": 0, "too_close_to_tell": 34}, "mean_difference": -0.0596, "mean_absolute_difference_as_percent_of_the_mean_size": 0.5, "mean_absolute_difference_in_changes_between_members_as_percent_of_their_mean_size": 5.7}, "B2GP-PLYP-D3(BJ) against ωB97M-V": {"on_each_member's_sign": {"agree": 26, "disagree": 0}, "on_each_pair's_order": {"agree": 291, "disagree": 0, "too_close_to_tell": 34}, "mean_difference": 0.0342, "mean_absolute_difference_as_percent_of_the_mean_size": 0.3, "mean_absolute_difference_in_changes_between_members_as_percent_of_their_mean_size": 5.9}, "CCSD(T) against ωB97M-V": {"on_each_member's_sign": {"agree": 25, "disagree": 0}, "on_each_pair's_order": {"agree": 266, "disagree": 0, "too_close_to_tell": 34}, "mean_difference": 0.0932, "mean_absolute_difference_as_percent_of_the_mean_size": 0.8, "mean_absolute_difference_in_changes_between_members_as_percent_of_their_mean_size": 6.8}}}, {"quantity": "the threshold at 0 K of dissociative attachment, with the electron on what remains, in eV", "methods_and_checks": ["A threshold is the least energy that an electron has to bring for the parts at rest, with no barrier or resonance calculated, and a negative one means that the step gives out energy. Single points in PySCF, in a triple-zeta basis with diffuse functions (quadruple zeta for CCSD(T)), on ωB97X-D3(BJ) structures, with a shared spin–orbit shift and, unless the value is vertical, zero-point energy. A member may never have been made. Each ion has the lowest form that any start reached. Other isomers weren't searched for, and may lie lower. Thresholds of attachment aren't checked against measurements."], "members": [{"member": "e⁻ + ScHCl2 → ScHCl⁻ + Cl (X = H)", "note": "In ωB97M-V, ScHCl⁻ is a mixture of spins (⟨S²⟩ is 0.27, against 0.00 for a pure singlet), and no energy is corrected for that.", "ωB97M-V": 4.16, "PBE0-D3(BJ)": 4.11, "r²SCAN-D4": 4.18, "B2GP-PLYP-D3(BJ)": 4.32, "CCSD(T)": 4.21}, {"member": "e⁻ + ScEtCl2 → ScEtCl⁻ + Cl (X = Et)", "note": "ScEtCl2 has 1 further Sc–C contact at a bonding distance (2.51 Å) and 1 further Sc–H contact at a bonding distance (2.12 Å). In the reference determinant of CCSD(T), ScEtCl⁻ is a mixture of spins (⟨S²⟩ is 0.57, against 0.00 for a pure singlet), which makes CCSD(T) less sure.", "ωB97M-V": 4.41, "PBE0-D3(BJ)": 4.4, "r²SCAN-D4": 4.51, "B2GP-PLYP-D3(BJ)": 4.45, "CCSD(T)": 4.39}, {"member": "e⁻ + Sc(iPr)Cl2 → Sc(iPr)Cl⁻ (rearranged) + Cl (X = iPr, isopropyl)", "note": "Sc(iPr)Cl2 has 1 further Sc–C contact at a bonding distance (2.47 Å) and 1 further Sc–H contact at a bonding distance (2.19 Å). Sc(iPr)Cl⁻ has 2 stretched or broken Sc–H bonds (3.31, 3.33 Å). So this value isn't comparable with an intact ion's. In the reference determinant of CCSD(T), Sc(iPr)Cl⁻ is a mixture of spins (⟨S²⟩ is 0.61, against 0.00 for a pure singlet), which makes CCSD(T) less sure.", "ωB97M-V": 4.44, "PBE0-D3(BJ)": 4.44, "r²SCAN-D4": 4.53, "B2GP-PLYP-D3(BJ)": 4.49, "CCSD(T)": 4.4}, {"member": "e⁻ + Sc(tBu)Cl2 → Sc(tBu)Cl⁻ (rearranged) + Cl (X = tBu, tert-butyl)", "note": "Sc(tBu)Cl2 has 1 further Sc–C contact at a bonding distance (2.39 Å). Sc(tBu)Cl⁻ has 2 stretched or broken Sc–H bonds (3.26, 3.30 Å). So this value isn't comparable with an intact ion's. In the reference determinant of CCSD(T), Sc(tBu)Cl⁻ is a mixture of spins (⟨S²⟩ is 0.64, against 0.00 for a pure singlet), which makes CCSD(T) and B2GP-PLYP-D3(BJ) less sure.", "ωB97M-V": 4.45, "PBE0-D3(BJ)": 4.44, "r²SCAN-D4": 4.52, "B2GP-PLYP-D3(BJ)": 4.62, "CCSD(T)": 4.39}, {"member": "e⁻ + Sc(vinyl)Cl2 → Sc(vinyl)Cl⁻ + Cl (X = vinyl, vinyl)", "note": "Sc(vinyl)Cl2 has 1 further Sc–C contact at a bonding distance (2.43 Å) and 1 further Sc–H contact at a bonding distance (2.16 Å). In the reference determinant of CCSD(T), Sc(vinyl)Cl⁻ is a mixture of spins (⟨S²⟩ is 0.62, against 0.00 for a pure singlet), which makes CCSD(T) less sure.", "ωB97M-V": 4.34, "PBE0-D3(BJ)": 4.34, "r²SCAN-D4": 4.41, "B2GP-PLYP-D3(BJ)": 4.41, "CCSD(T)": 4.39}, {"member": "e⁻ + ScPhCl2 → ScPhCl⁻ (rearranged) + Cl (X = Ph)", "note": "ScPhCl2 has 1 further Sc–C contact at a bonding distance (2.47 Å) and 1 further Sc–H contact at a bonding distance (2.22 Å). ScPhCl⁻ has 1 stretched or broken Sc–H bond (3.29 Å). So this value isn't comparable with an intact ion's. In ωB97M-V, ScPhCl⁻ is a mixture of spins (⟨S²⟩ is 0.22, against 0.00 for a pure singlet), and no energy is corrected for that.", "ωB97M-V": 4.18, "PBE0-D3(BJ)": 4.17, "r²SCAN-D4": 4.3, "B2GP-PLYP-D3(BJ)": 4.36, "CCSD(T)": 4.2}, {"member": "e⁻ + Sc(SiH3)Cl2 → Sc(SiH3)Cl⁻ + Cl (X = SiH3, silyl)", "note": "In ωB97M-V, Sc(SiH3)Cl⁻ is a mixture of spins (⟨S²⟩ is 0.23, against 0.00 for a pure singlet), and no energy is corrected for that.", "ωB97M-V": 3.65, "PBE0-D3(BJ)": 3.77, "r²SCAN-D4": 3.86, "B2GP-PLYP-D3(BJ)": 3.87, "CCSD(T)": 3.81}, {"member": "e⁻ + Sc(SiMe3)Cl2 → Sc(SiMe3)Cl⁻ + Cl (X = SiMe3, trimethylsilyl)", "note": "The triplet of Sc(SiMe3)Cl⁻ lies too close to its singlet to be sure of its spin. In ωB97M-V, Sc(SiMe3)Cl⁻ is a mixture of spins (⟨S²⟩ is 0.42, against 0.00 for a pure singlet), and no energy is corrected for that.", "ωB97M-V": 4.07, "PBE0-D3(BJ)": 4.05, "r²SCAN-D4": 4.1, "B2GP-PLYP-D3(BJ)": 4.24, "CCSD(T)": 4.08}, {"member": "e⁻ + ScFCl2 → ScFCl⁻ + Cl (X = F)", "note": "In the reference determinant of CCSD(T), ScFCl⁻ is a mixture of spins (⟨S²⟩ is 0.53, against 0.00 for a pure singlet), which makes CCSD(T) less sure.", "ωB97M-V": 3.94, "PBE0-D3(BJ)": 3.96, "r²SCAN-D4": 4.06, "B2GP-PLYP-D3(BJ)": 3.99, "CCSD(T)": 3.94}, {"member": "e⁻ + ScCl3 → ScCl2⁻ + Cl (X = Cl)", "note": "In the reference determinant of CCSD(T), ScCl2⁻ is a mixture of spins (⟨S²⟩ is 0.34, against 0.00 for a pure singlet), which makes CCSD(T) less sure.", "ωB97M-V": 3.53, "PBE0-D3(BJ)": 3.7, "r²SCAN-D4": 3.84, "B2GP-PLYP-D3(BJ)": 3.68, "CCSD(T)": 3.7}, {"member": "e⁻ + ScCl2Br → ScClBr⁻ + Cl (X = Br)", "note": "In the reference determinant of CCSD(T), ScClBr⁻ is a mixture of spins (⟨S²⟩ is 0.39, against 0.00 for a pure singlet), which makes CCSD(T) and B2GP-PLYP-D3(BJ) less sure.", "ωB97M-V": 3.45, "PBE0-D3(BJ)": 3.63, "r²SCAN-D4": 3.77, "B2GP-PLYP-D3(BJ)": 3.68, "CCSD(T)": 3.63}, {"member": "e⁻ + ScCl2I → ScClI⁻ + Cl (X = I)", "note": "In the reference determinant of CCSD(T), ScClI⁻ is a mixture of spins (⟨S²⟩ is 0.45, against 0.00 for a pure singlet), which makes CCSD(T) and B2GP-PLYP-D3(BJ) less sure.", "ωB97M-V": 3.35, "PBE0-D3(BJ)": 3.55, "r²SCAN-D4": 3.68, "B2GP-PLYP-D3(BJ)": 3.63, "CCSD(T)": 3.57}, {"member": "e⁻ + ScCl2(NCO) → ScCl(NCO)⁻ + Cl (X = NCO, isocyanato)", "note": "In the reference determinant of CCSD(T), ScCl(NCO)⁻ is a mixture of spins (⟨S²⟩ is 0.31, against 0.00 for a pure singlet), which makes CCSD(T) less sure.", "ωB97M-V": 3.52, "PBE0-D3(BJ)": 3.7, "r²SCAN-D4": 3.84, "B2GP-PLYP-D3(BJ)": 3.65, "CCSD(T)": 3.63}, {"member": "e⁻ + ScCl2(NHMe) → ScCl(NHMe)⁻ + Cl (X = NHMe, methylamido)", "ωB97M-V": 4.35, "PBE0-D3(BJ)": 4.44, "r²SCAN-D4": 4.66, "B2GP-PLYP-D3(BJ)": 4.4, "CCSD(T)": 4.25}, {"member": "e⁻ + ScCl2(NHtBu) → ScCl(NHtBu)⁻ (rearranged) + Cl (X = NHtBu, tert-butylamido)", "note": "ScCl(NHtBu)⁻ has 1 stretched or broken Sc–C bond (3.52 Å). So this value isn't comparable with an intact ion's. In the reference determinant of CCSD(T), ScCl(NHtBu)⁻ is a mixture of spins (⟨S²⟩ is 0.34, against 0.00 for a pure singlet), which makes CCSD(T) less sure.", "ωB97M-V": 4.32, "PBE0-D3(BJ)": 4.42, "r²SCAN-D4": 4.6, "B2GP-PLYP-D3(BJ)": 4.38, "CCSD(T)": 4.25}, {"member": "e⁻ + ScCl2(NMe2) → ScCl(NMe2)⁻ + Cl (X = NMe2, dimethylamido)", "note": "In the reference determinant of CCSD(T), ScCl(NMe2)⁻ is a mixture of spins (⟨S²⟩ is 0.49, against 0.00 for a pure singlet), which makes CCSD(T) less sure.", "ωB97M-V": 4.46, "PBE0-D3(BJ)": 4.53, "r²SCAN-D4": 4.53, "B2GP-PLYP-D3(BJ)": 4.52, "CCSD(T)": 4.39}, {"member": "e⁻ + ScCl2(NEtMe) → ScCl(NEtMe)⁻ (rearranged) + Cl (X = NEtMe, ethylmethylamido)", "note": "ScCl(NEtMe)⁻ has 1 stretched or broken Sc–C bond (4.12 Å). So this value isn't comparable with an intact ion's. In the reference determinant of CCSD(T), ScCl(NEtMe)⁻ is a mixture of spins (⟨S²⟩ is 0.50, against 0.00 for a pure singlet), which makes CCSD(T) less sure.", "ωB97M-V": 4.46, "PBE0-D3(BJ)": 4.54, "r²SCAN-D4": 4.53, "B2GP-PLYP-D3(BJ)": 4.52, "CCSD(T)": 4.39}, {"member": "e⁻ + ScCl2(NEt2) → ScCl(NEt2)⁻ (rearranged) + Cl (X = NEt2, diethylamido)", "note": "ScCl2(NEt2) has 1 further Sc–C contact at a bonding distance (2.62 Å). ScCl(NEt2)⁻ has 1 stretched or broken Sc–C bond (3.46 Å). So this value isn't comparable with an intact ion's. In the reference determinant of CCSD(T), ScCl(NEt2)⁻ is a mixture of spins (⟨S²⟩ is 0.51, against 0.00 for a pure singlet), which makes CCSD(T) less sure.", "ωB97M-V": 4.46, "PBE0-D3(BJ)": 4.48, "r²SCAN-D4": 4.53, "B2GP-PLYP-D3(BJ)": 4.55, "CCSD(T)": 4.46}, {"member": "e⁻ + ScCl2(NiPr2) → ScCl(NiPr2)⁻ (rearranged) + Cl (X = NiPr2, diisopropylamido)", "note": "ScCl2(NiPr2) has 2 further Sc–C contacts at a bonding distance (2.78, 2.79 Å). ScCl(NiPr2)⁻ has 1 stretched or broken Sc–C bond (3.90 Å). So this value isn't comparable with an intact ion's.", "ωB97M-V": 4.58, "PBE0-D3(BJ)": 4.6, "r²SCAN-D4": 4.63, "B2GP-PLYP-D3(BJ)": 4.67}, {"member": "e⁻ + ScCl2(OMe) → ScCl(OMe)⁻ + Cl (X = OMe, methoxo)", "note": "In the reference determinant of CCSD(T), ScCl(OMe)⁻ is a mixture of spins (⟨S²⟩ is 0.35, against 0.00 for a pure singlet), which makes CCSD(T) less sure.", "ωB97M-V": 4.22, "PBE0-D3(BJ)": 4.32, "r²SCAN-D4": 4.36, "B2GP-PLYP-D3(BJ)": 4.29, "CCSD(T)": 4.2}, {"member": "e⁻ + ScCl2(OEt) → ScCl(OEt)⁻ + Cl (X = OEt, ethoxo)", "note": "In the reference determinant of CCSD(T), ScCl(OEt)⁻ is a mixture of spins (⟨S²⟩ is 0.37, against 0.00 for a pure singlet), which makes CCSD(T) less sure.", "ωB97M-V": 4.23, "PBE0-D3(BJ)": 4.33, "r²SCAN-D4": 4.37, "B2GP-PLYP-D3(BJ)": 4.3, "CCSD(T)": 4.21}, {"member": "e⁻ + ScCl2(OiPr) → ScCl(OiPr)⁻ + Cl (X = OiPr, isopropoxo)", "note": "In the reference determinant of CCSD(T), ScCl(OiPr)⁻ is a mixture of spins (⟨S²⟩ is 0.38, against 0.00 for a pure singlet), which makes CCSD(T) less sure.", "ωB97M-V": 4.22, "PBE0-D3(BJ)": 4.34, "r²SCAN-D4": 4.36, "B2GP-PLYP-D3(BJ)": 4.31, "CCSD(T)": 4.2}, {"member": "e⁻ + ScCl2(OtBu) → ScCl(OtBu)⁻ + Cl (X = OtBu, tert-butoxo)", "note": "In the reference determinant of CCSD(T), ScCl(OtBu)⁻ is a mixture of spins (⟨S²⟩ is 0.37, against 0.00 for a pure singlet), which makes CCSD(T) less sure.", "ωB97M-V": 4.21, "PBE0-D3(BJ)": 4.33, "r²SCAN-D4": 4.36, "B2GP-PLYP-D3(BJ)": 4.3, "CCSD(T)": 4.19}, {"member": "e⁻ + ScCl2(OSiMe3) → ScCl(OSiMe3)⁻ + Cl (X = OSiMe3, trimethylsiloxo)", "note": "In the reference determinant of CCSD(T), ScCl(OSiMe3)⁻ is a mixture of spins (⟨S²⟩ is 0.46, against 0.00 for a pure singlet), which makes CCSD(T) less sure.", "ωB97M-V": 4.07, "PBE0-D3(BJ)": 4.22, "r²SCAN-D4": 4.21, "B2GP-PLYP-D3(BJ)": 4.15, "CCSD(T)": 4.04}, {"member": "e⁻ + ScCl2(SH) → ScCl(SH)⁻ + Cl (X = SH, sulfanyl)", "ωB97M-V": 3.64, "PBE0-D3(BJ)": 3.8, "r²SCAN-D4": 3.95, "B2GP-PLYP-D3(BJ)": 3.78, "CCSD(T)": 3.71}, {"member": "e⁻ + ScCl2(SMe) → ScCl(SMe)⁻ + Cl (X = SMe, methanethiolato)", "note": "In the reference determinant of CCSD(T), ScCl(SMe)⁻ is a mixture of spins (⟨S²⟩ is 0.64, against 0.00 for a pure singlet), which makes CCSD(T) and B2GP-PLYP-D3(BJ) less sure.", "ωB97M-V": 3.99, "PBE0-D3(BJ)": 4.05, "r²SCAN-D4": 4.13, "B2GP-PLYP-D3(BJ)": 4.26, "CCSD(T)": 4.06}], "agreement": {"margin": 0.05, "all methods": {"on_each_member's_sign": {"agree": 26, "disagree": 0}, "on_each_pair's_order": {"agree": 234, "disagree": 25, "too_close_to_tell": 66}}, "PBE0-D3(BJ) against ωB97M-V": {"on_each_member's_sign": {"agree": 26, "disagree": 0}, "on_each_pair's_order": {"agree": 277, "disagree": 1, "too_close_to_tell": 47}, "mean_difference": 0.0754, "mean_absolute_difference_as_percent_of_the_mean_size": 2.0, "mean_absolute_difference_in_changes_between_members_as_percent_of_their_mean_size": 21.1}, "r²SCAN-D4 against ωB97M-V": {"on_each_member's_sign": {"agree": 26, "disagree": 0}, "on_each_pair's_order": {"agree": 267, "disagree": 12, "too_close_to_tell": 46}, "mean_difference": 0.158, "mean_absolute_difference_as_percent_of_the_mean_size": 3.9, "mean_absolute_difference_in_changes_between_members_as_percent_of_their_mean_size": 28.5}, "B2GP-PLYP-D3(BJ) against ωB97M-V": {"on_each_member's_sign": {"agree": 26, "disagree": 0}, "on_each_pair's_order": {"agree": 270, "disagree": 1, "too_close_to_tell": 54}, "mean_difference": 0.12, "mean_absolute_difference_as_percent_of_the_mean_size": 2.9, "mean_absolute_difference_in_changes_between_members_as_percent_of_their_mean_size": 19.5}, "CCSD(T) against ωB97M-V": {"on_each_member's_sign": {"agree": 25, "disagree": 0}, "on_each_pair's_order": {"agree": 244, "disagree": 0, "too_close_to_tell": 56}, "mean_difference": 0.0228, "mean_absolute_difference_as_percent_of_the_mean_size": 1.6, "mean_absolute_difference_in_changes_between_members_as_percent_of_their_mean_size": 24.5}}}]}